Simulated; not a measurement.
{"title": "On fluorinated bixbyite Y₂O₃(111), with 3.1 F per nm², one Y atom takes 1 CH₃ in exchange for the surface's halide", "sort": "ligand exchange", "process": "A model of a step in thermal atomic layer etching. Materials and reagents are varied systematically, so this pair needn't be a known or workable etch.", "surface": "fluorinated bixbyite Y₂O₃(111), with 3.1 F per nm². The reacting atom is one of the top Y atoms, chosen for its bonds to F. It starts with 3 O and 3 F as neighbours, of which no F is terminal.", "notation": "Each energy is that of its equation's right side less the left, so it's negative where energy is released. What isn't in square brackets is a gas.", "series": [{"series": "On fluorides and fluorinated surfaces, a metal atom takes 1 CH₃ in exchange for the surface's halide", "what_changes": "the surface", "here": "fluorinated bixbyite Y₂O₃(111), with 3.1 F per nm²"}, {"series": "On fluorinated bixbyite Y₂O₃(111), with 3.1 F per nm², one Y atom takes 1 of an anionic ligand in exchange for the surface's halide", "what_changes": "the ligand", "here": "CH₃"}, {"series": "On fluorinated bixbyite Y₂O₃(111), with 3.1 F per nm², one Y atom takes one CH₃ after another", "what_changes": "their number", "here": 1}], "method": {"slab": "The slab was cut from the bulk crystal, with 3 trilayers, of which the lowest is held. Some of the top layer's O were each exchanged for two F, at places that were sought with the learned potential PET-MAD and ranked in r²SCAN+rVV10. Its back has the same ending, which is held too. For this record DFT relaxed all but the 43 held atoms of the slab's 126 (Y₄₈O₆₆F₁₂), in a periodic cell of 14.97 by 14.97 Å at 120° (1.94 nm²) that is 27.5 Å high.", "dft": "Plane-wave PAW DFT in our DFT code, with a cutoff of 570 eV (around which the plane waves fade out), the Γ point alone, Gaussian smearing of 0.02 eV and a dipole correction. Each gas is one molecule in a box, at the same cutoff. Structures were converged on r²SCAN+rVV10's own forces, to 0.03 eV/Å unless a doubt says otherwise, by our optimiser, in which a learned potential only chooses the next point. Each energy is then a single point with a search for lower electronic states, magnetic ones included. The values in HSE06-D3(BJ), rev-vdW-DF2, RPBE and ωB97M-V are such single points on r²SCAN+rVV10's structures, and not those methods' own minima or saddles. RPBE has no dispersion term, so can put a state that dispersion binds, as it does a large adsorbed molecule, far too high.", "search": "Each changed surface was searched with the potential PET-MAD-S 1.6, learned from r²SCAN without spin, with D3(BJ) added, in 144 to 528 relaxations from random starts, short hot dynamics, ligands placed anew and hops of anions. Only forms in which every ligand is whole and bonded to the reacting atom, and no other metal atom has moved by over 1.6 Å, were counted. Those counts include a deeper search, from new starts and with more moves of anions, for the surface without its Y atom and 3 F. The vacancy was also searched without the limit on moves, which found nothing over 0.1 eV below the given form. More starts were then made from these states' forms and their relatives' (with other ligands, or more or fewer, on this slab or a like one), and most were first relaxed and ranked with a second learned potential. Such a start led DFT to the given form of [the surface without its Y atom and 3 F]. This record's counts and times leave out that ranking, and the starts that weren't kept. Molecules' shapes and spins were searched with the learned potential OrbMol-v2. DFT relaxed the lowest one or few of each, and its own lowest is given. A lower form may exist."}, "known_errors": ["This sort missed our check against the temperatures at which chlorosilanes and TiCl₄ begin to etch fluoride powders, which tests only an order. Over 17 cases, the energy of an atom's whole removal from one flat face in r²SCAN+rVV10 put 28 of 38 like pairs (74%) in the measured order, where the mark was 75% and chance gives 50%. Those cases rest on seven slabs, and no other ligand or sort of surface was tested.", "A search with twice the effort and another seed led DFT to a form of one of the changed surfaces over 0.1 eV lower in 11 of 46 repeated cases (by up to 1.33 eV). Those repeats were made without any deeper search. On halides, slabs with 1.5 to 2.1 times the atoms changed 12 cases' energies by 0.076 eV on average (2.1% of their mean size), and by at most 0.22. VASP, on the same structures and where it found the same total moments, changed 26 cases' energies by 0.035 eV on average (1.3% of their mean size), and by at most 0.18. A finer k-mesh changed 24 cases' energies by 0.007 eV on average (0.2% of their mean size), and by at most 0.08.", "With two or more ligands on the atom, one search alone can miss a far lower form. ", "Molecules and crystals passed our check of the changes between like cases, against measured or tabulated enthalpies, which include the vibrations that these energies lack. r²SCAN+rVV10's mean errors, with their shares of the enthalpies' mean size, were 0.17 eV (5%) for 19 sublimations of halides, 0.10 eV (9%) for 13 gaseous dimers and adducts, 0.31 eV (33%) for 9 gas reactions that each exchange two to four F for Cl (half of it from InF₃ alone) and 0.33 eV (35%) for 4 reactions that form gaseous acetylacetonates. In the first two groups its values mostly lie above the enthalpies. On r²SCAN+rVV10's structures the four shares were 4, 8, 50 and 52% in HSE06-D3(BJ); 11, 10, 39 and 46% in rev-vdW-DF2; 43, 42, 41 and 53% in RPBE; 4, 5, 35 and 24% in ωB97M-V.", "Energies are electronic ones, extrapolated to no smearing, with no zero-point, thermal or entropy terms and no spin–orbit coupling. They hold for this slab and coverage, and the slab's size wasn't varied for this case.", "These are differences between minima. No barrier was calculated, nor any decomposition of the ligands, and each gas is the one written molecule, though some would condense or form larger ones."], "values": [{"quantity": "energy to take up the last ligand from its acid", "definition": "[the starting surface] + CH₄ → [the surface with 1 CH₃ on its Y atom and 1 F fewer] + HF", "eV": {"r²SCAN+rVV10": 3.06, "HSE06-D3(BJ)": 2.88, "rev-vdW-DF2": 2.98, "RPBE": 3.09, "ωB97M-V": 2.98}, "agreement": "The 4 methods with dispersion agree on the sign, and span 0.18 eV, or 6% of r²SCAN+rVV10's value. RPBE, without dispersion, has the same sign as r²SCAN+rVV10."}, {"quantity": "energy for the atom to leave with its ligands", "definition": "[the surface with 1 CH₃ on its Y atom and 1 F fewer] → [the surface without its Y atom and 3 F] + YF₂(CH₃)", "eV": {"r²SCAN+rVV10": 8.24, "HSE06-D3(BJ)": 8.05, "rev-vdW-DF2": 7.36, "RPBE": 5.39, "ωB97M-V": 8.56}, "agreement": "The 4 methods with dispersion agree on the sign, and span 1.20 eV, or 15% of r²SCAN+rVV10's value. RPBE, without dispersion, has the same sign as r²SCAN+rVV10."}, {"quantity": "energy for the atom to leave as its plain halide", "definition": "[the starting surface] → [the surface without its Y atom and 3 F] + YF₃", "eV": {"r²SCAN+rVV10": 8.57, "HSE06-D3(BJ)": 8.31, "rev-vdW-DF2": 7.67, "RPBE": 5.84, "ωB97M-V": 8.84}, "agreement": "The 4 methods with dispersion agree on the sign, and span 1.17 eV, or 14% of r²SCAN+rVV10's value. RPBE, without dispersion, has the same sign as r²SCAN+rVV10."}, {"quantity": "energy of the whole removal from this site", "definition": "[the starting surface] + CH₄ → [the surface without its Y atom and 3 F] + YF₂(CH₃) + HF", "eV": {"r²SCAN+rVV10": 11.3, "HSE06-D3(BJ)": 10.93, "rev-vdW-DF2": 10.34, "RPBE": 8.49, "ωB97M-V": 11.54}, "agreement": "The 4 methods with dispersion agree on the sign, and span 1.20 eV, or 11% of r²SCAN+rVV10's value. RPBE, without dispersion, has the same sign as r²SCAN+rVV10."}, {"quantity": "energy to take up the last ligand from another reagent", "definition": "[the starting surface] + Al(CH₃)₃ → [the surface with 1 CH₃ on its Y atom and 1 F fewer] + AlF(CH₃)₂", "eV": {"r²SCAN+rVV10": 0.89, "HSE06-D3(BJ)": 0.85, "rev-vdW-DF2": 0.88, "RPBE": 1.03, "ωB97M-V": 0.86}, "agreement": "The 4 methods with dispersion agree on the sign, and span 0.04 eV, or 4% of r²SCAN+rVV10's value. RPBE, without dispersion, has the same sign as r²SCAN+rVV10."}, {"quantity": "energy of the whole removal from this site by that reagent", "definition": "[the starting surface] + Al(CH₃)₃ → [the surface without its Y atom and 3 F] + YF₂(CH₃) + AlF(CH₃)₂", "eV": {"r²SCAN+rVV10": 9.13, "HSE06-D3(BJ)": 8.89, "rev-vdW-DF2": 8.24, "RPBE": 6.43, "ωB97M-V": 9.42}, "agreement": "The 4 methods with dispersion agree on the sign, and span 1.18 eV, or 13% of r²SCAN+rVV10's value. RPBE, without dispersion, has the same sign as r²SCAN+rVV10."}], "states": {"about": "All of these are r²SCAN+rVV10's, unless a key names another method. An atom's number is its place in the cell, and a bonded neighbour is any atom within about 1.3 times the sum of the covalent radii. A slab's gap and edges are those of the whole thin slab at its k-points, surface states and underside included, so they aren't the material's own. Where a molecule has no bound empty level, its LUMO is a state of its box. The dipole is the whole cell's, and is positive where its positive end is on top. Numbers differ from state to state. Positions are those of the reacting atom, its ligands and their bonded neighbours, or of the atoms around a vacancy, with the vacuum along +z.", "each": [{"state": "the starting surface", "formula": "Y₄₈O₆₆F₁₂", "bonded_neighbours_Å": {"Y102": "O86 2.19, O85 2.19, O84 2.19, F121 2.33, F123 2.33, F122 2.33"}, "bonds_that_tie_it_to_the_surface_Å": {"Y102": [2.19, 2.19, 2.19, 2.33, 2.33, 2.33]}, "bader_charges_e": {"Y102": 2.26}, "gap_eV": {"r²SCAN+rVV10": 4.25, "HSE06-D3(BJ)": 5.17}, "band_edges_from_the_vacuum_eV": {"r²SCAN+rVV10": {"highest_filled": -6.06, "lowest_empty": -1.8}, "HSE06-D3(BJ)": {"highest_filled": -6.75, "lowest_empty": -1.59}}, "dipole_e_Å": 0.07, "positions_Å": "O84 9.13 14.06 12.33; O85 7.61 10.98 12.33; O86 5.71 13.84 12.33; Y102 7.48 12.96 13.26; F121 7.43 14.99 14.40; F122 9.27 11.99 14.40; F123 5.75 11.90 14.40"}, {"state": "the surface with 1 CH₃ on its Y atom and 1 F fewer", "formula": "Y₄₈CH₃O₆₆F₁₁", "bonded_neighbours_Å": {"Y102": "O86 2.18, O85 2.18, O84 2.20, F122 2.34, F121 2.34, C126 2.67"}, "bonds_that_tie_it_to_the_surface_Å": {"Y102": [2.18, 2.18, 2.2, 2.34, 2.34]}, "ligands'_bonds_to_metal_atoms_Å": ["CH₃: C126–Y99 2.73, C126–Y102 2.67, C126–Y109 2.73"], "rise_from_its_starting_place_Å": 0.0, "bader_charges_e": {"Y102": 2.22, "C126": -0.67, "sum over the ligands": -0.75}, "gap_eV": {"r²SCAN+rVV10": 4.26, "HSE06-D3(BJ)": 5.17}, "band_edges_from_the_vacuum_eV": {"r²SCAN+rVV10": {"highest_filled": -6.04, "lowest_empty": -1.78}, "HSE06-D3(BJ)": {"highest_filled": -6.73, "lowest_empty": -1.56}}, "dipole_e_Å": 0.09, "positions_Å": "O84 9.13 14.06 12.33; O85 7.60 10.98 12.33; O86 5.70 13.82 12.33; Y99 5.63 9.86 13.20; Y102 7.48 12.95 13.25; Y109 3.82 13.11 13.54; F121 7.43 15.00 14.40; F122 9.28 11.99 14.40; C126 5.77 11.89 15.01; H127 4.88 11.39 15.43; H128 6.59 11.39 15.56; H129 5.75 12.89 15.50"}, {"state": "CH₄", "formula": "CH₄", "bonded_neighbours_Å": {"H1": "C2 1.09"}, "bader_charges_e": {"H1": -0.01, "C2": 0.02}}, {"state": "HF", "formula": "HF", "bonded_neighbours_Å": {"H1": "F2 0.92"}, "bader_charges_e": {"H1": 0.72, "F2": -0.72}}, {"state": "the surface without its Y atom and 3 F", "formula": "Y₄₇O₆₆F₉", "other_starts_relaxed_by_dft_lie_higher_by_eV": [0.17, 0.38, 0.61], "bonded_neighbours_Å": {"O85": "Y109 2.07, Y61 2.15, Y99 2.30", "O84": "Y110 2.07, Y59 2.15, Y100 2.30", "O86": "Y108 2.07, Y60 2.15, Y101 2.31", "F121": "Y109 2.23, Y100 2.24", "F122": "Y108 2.23, Y99 2.24", "F120": "Y110 2.23, Y101 2.24", "Y110": "O84 2.07, O117 2.23, O88 2.24, O92 2.28, F120 2.23", "Y108": "O86 2.07, O119 2.23, O89 2.23, O90 2.28, F122 2.23"}, "gap_eV": {"r²SCAN+rVV10": 3.64, "HSE06-D3(BJ)": 4.48}, "dipole_e_Å": 0.29, "positions_Å": "O84 9.35 14.15 12.23; O85 7.58 10.74 12.23; O86 5.52 13.98 12.23; Y108 4.05 13.18 13.46; Y110 9.39 15.81 13.46; F120 7.50 15.48 14.60; F121 9.66 11.68 14.60; F122 5.29 11.71 14.60"}, {"state": "YF₂(CH₃)", "formula": "YCH₃F₂", "bonded_neighbours_Å": {"Y1": "F2 1.99, F3 1.99, C4 2.34"}, "bader_charges_e": {"Y1": 2.2, "F2": -0.77, "F3": -0.77, "C4": -0.57}, "homo_lumo_gap_eV": {"r²SCAN+rVV10": 3.57, "HSE06-D3(BJ)": 4.07}, "positions_Å": "Y1 9.01 9.07 8.08; F2 9.20 10.56 9.38; F3 8.52 9.53 6.21; C4 7.78 7.27 8.93; H5 6.74 7.57 9.12; H6 7.72 6.41 8.24; H7 8.16 6.89 9.88"}, {"state": "YF₃", "formula": "YF₃", "bonded_neighbours_Å": {"Y1": "F2 1.99, F4 1.99, F3 1.99"}, "bader_charges_e": {"Y1": 2.32, "F4": -0.77}}, {"state": "Al(CH₃)₃", "formula": "AlC₃H₉", "bonded_neighbours_Å": {"Al1": "C2 1.95, C10 1.95, C6 1.95"}, "bader_charges_e": {"Al1": 2.35, "C10": -0.75}}, {"state": "AlF(CH₃)₂", "formula": "AlC₂H₆F", "bonded_neighbours_Å": {"Al1": "F2 1.66, C3 1.94, C7 1.94"}, "bader_charges_e": {"Al1": 2.41, "F2": -0.89, "C7": -0.77}}]}, "run_times": ["r²SCAN+rVV10 relaxation in our DFT code, with the learned potential PET-MAD choosing the steps, 8 runs (122 to 129 atoms): 54 to 164 s each on 16 vCPUs (AMD EPYC, AMD EPYC 9755, Intel Xeon).", "r²SCAN+rVV10 single point in our DFT code, with a search for lower electronic states, 8 runs (122 to 129 atoms): 121 to 283 s each on 16 vCPUs (AMD EPYC, AMD EPYC 9755, Intel Xeon).", "search for low forms with the learned potential PET-MAD and D3(BJ), 5 runs (122 to 129 atoms): 993 to 2,881 s each on 16 vCPUs (AMD EPYC, Intel Xeon).", "search for low forms with the learned potential PET-MAD and D3(BJ) (126 atoms): 2,419 s on 32 vCPUs (AMD EPYC).", "rev-vdW-DF2 single point in our DFT code, with a search for lower electronic states, 3 runs (122 to 129 atoms): 57 to 161 s each on 16 vCPUs (AMD EPYC, AMD EPYC 9755).", "RPBE single point in our DFT code, with a search for lower electronic states, 3 runs (122 to 129 atoms): 79 to 110 s each on 16 vCPUs (AMD EPYC 9755, Intel Xeon).", "HSE06-D3(BJ) single point in our DFT code, with a search for lower electronic states, 2 runs (126 to 129 atoms): 22 to 28 s each on one H200.", "ωB97M-V single point in our DFT code, with a search for lower electronic states, 2 runs (126 to 129 atoms): 46 to 66 s each on one H200.", "search for a molecule's low forms with the learned potential OrbMol-v2, 6 runs (2 to 13 atoms): 12 to 18 s each on 8 vCPUs (AMD EPYC, Intel Xeon).", "r²SCAN+rVV10 relaxation of a molecule in our DFT code, with the learned potential OrbMol-v2 choosing the steps, 6 runs (2 to 13 atoms): 12 to 28 s each on 16 vCPUs (AMD EPYC).", "r²SCAN+rVV10 single point of a molecule in our DFT code, with a search for lower electronic states, 6 runs (2 to 13 atoms): 32 to 56 s each on 8 vCPUs (AMD EPYC).", "rev-vdW-DF2 single point of a molecule in our DFT code, with a search for lower electronic states, 6 runs (2 to 13 atoms): 18 to 40 s each on 8 vCPUs (AMD EPYC, Intel Xeon).", "RPBE single point of a molecule in our DFT code, with a search for lower electronic states, 6 runs (2 to 13 atoms): 9 to 23 s each on 8 vCPUs (AMD EPYC).", "HSE06-D3(BJ) single point of a molecule in our DFT code, with a search for lower electronic states, 6 runs (2 to 13 atoms): 19 to 41 s each on 8 vCPUs (AMD EPYC).", "ωB97M-V single point of a molecule in our DFT code, with a search for lower electronic states, 3 runs (2 to 5 atoms): 66 to 103 s each on 8 vCPUs (AMD EPYC).", "HSE06-D3(BJ) single point in our DFT code, with a search for lower electronic states (122 atoms): 22 s on one H100.", "ωB97M-V single point in our DFT code, with a search for lower electronic states (122 atoms): 58 s on one H100.", "a run of our DFT code that needed more memory, 3 runs (7 to 13 atoms): 31 to 95 s each on 8 vCPUs (AMD EPYC, Intel Xeon).", "ωB97M-V single point of a molecule in our DFT code, with a search for lower electronic states, 3 runs (7 to 13 atoms): 17 to 19 s each on one H200."]}